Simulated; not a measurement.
{"formula": "TaNb2Ir3", "space_group": "P4/mmm", "property": "plasma frequency and Fermi velocity", "method": {"name": "r²SCAN", "program": "The DFT code and BoltzTraP2 26.3.1", "known_error": "In our tests on 28 metals, its plasma frequencies missed the measured ones by 13% in the median and were mostly too high, most of all in the magnets Fe and FeSn, at 1.7 and 2.6 times the measured."}, "notes": ["BoltzTraP2 interpolated the bands from 525 irreducible k-points. The sums over the Fermi surface are at 300 K, without spin–orbit coupling. The plasma frequency is Drude's, unscreened. All electrons are taken to have one mean free path λ, which isn't calculated. Correlations that make electrons heavier are left out."], "structure": {"cell": {"a": 2.865, "c": 11.581}, "sites": [["Ta", "1a", 0, 0, 0], ["Nb", "2g", 0, 0, 0.3334], ["Ir", "1d", 0.5, 0.5, 0.5], ["Ir", "2h", 0.5, 0.5, 0.164]], "relaxed_in": "r²SCAN", "starting_structure": "a calculated one from the Alexandria database"}, "values": {"plasma_frequency_eV": 7.3, "rms_fermi_velocity_1e5_m_per_s": 6.7, "resistivity_times_mean_free_path_1e-16_ohm_m2": 6.55, "lowest_plasma_frequency_eV": 6.76, "highest_plasma_frequency_eV": 7.55, "resistivity_times_mean_free_path_along_best_axis_1e-16_ohm_m2": 5.89, "resistivity_times_mean_free_path_along_worst_axis_1e-16_ohm_m2": 8.44}, "ground_state": {"method": "r²SCAN", "program": "dft", "energy_above_hull_meV_per_atom": 14, "magnetic_order": "none"}, "notes_on_the_results": {"notes": ["The plasma frequency is 7.55 eV in the ab plane and 6.76 along c, with a root mean square of 7.30. On their own k-mesh, these sums have 0.72 states per eV and atom at the Fermi level.", "The resistivity times λ is 5.89 × 10⁻¹⁶ Ω m² in the ab plane and 8.44 along c, with a harmonic mean of 6.55."]}, "run_times": {"this_property": ["r²SCAN single point with band energies, 4 runs (6 atoms, 484 k-points): from 15 s (bands at 90 k-points) to 27 s (bands at 320 k-points) on 4 vCPUs (AMD EPYC), summing to 86 s.", "r²SCAN single point with band energies (6 atoms, 484 k-points, bands at 525 k-points): 9 s on 16 vCPUs (AMD EPYC).", "BoltzTraP2, band interpolation and Boltzmann transport, 3 runs (6 atoms, 9 bands): from 20 s (90 irreducible k-points) to 24 s (207 irreducible k-points) on 4 vCPUs (AMD EPYC), summing to 66 s.", "Together these used 13 vCPU-minutes."]}}